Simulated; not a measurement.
{"defect": "a vacancy of O", "place": "1.8 Å into the amorphous SiO₂ from interface 1, strained Si₀.₇₅Ge₀.₂₅(001) under SiO₂", "stack": "SiO₂ on strained Si₀.₇₅Ge₀.₂₅(001)", "series": ["the O vacancy in a stack of SiO₂ on strained Si₀.₇₅Ge₀.₂₅(001), by its depth at interface 1, strained Si₀.₇₅Ge₀.₂₅(001) under SiO₂"], "model": "The clean cell has 208 atoms and is 10.9 × 10.9 Å in the plane. It repeats 18 Å of Si₀.₇₅Ge₀.₂₅ and 12 Å of amorphous SiO₂, with no vacuum. In the plane the Si₀.₇₅Ge₀.₂₅ has r²SCAN's lattice constant of Si (a = 5.444 Å). The alloy is ordered, but its atoms that bond to the film's anions are all Si, and so are those that bear H. Its band edges are those of a 16-atom cell of another order, which in r²SCAN lay within 0.06 eV (about 10% of the gap) of the mean of six random 64-atom ones. The film is one small, fully bonded network of about 2.2 g/cm³, which stands in for the glass. The channel's atoms with one, two and three bonds to O number 2, 5 and 2 at interface 1, and 2, 5 and 0 at interface 2. The cell has the bonds of a model of SiO₂ on Si(001). That is one of 48 networks that were annealed by switching bonds under a model of springs, with six H atoms on chosen sorts of site. The learned potential PET-MAD relaxed the lowest, and r²SCAN chose among eight for a low energy, a clean gap, a small field in the channel and a usual density. The cell was aged until 47 anneals and pushes with PET-MAD proposed nothing that r²SCAN put 0.01 eV lower. r²SCAN then relaxed its atoms and its period. A real interface has many local structures, and this is only one. The disorder of so small a cell leaves a built-in field of about 0.5 V/nm in the film, in HSE06, which shifts its levels with depth. The alloy's order has two planes of pure Si and two of half Ge in turn, which a trend with depth will follow. The three planes beside interface 2 have no Ge.", "method": "Plane-wave PAW DFT in our DFT code, with waves that fade out about a cutoff of 510 eV and end at 561, the one k-point (¼, ¼, ¼) and 0.01 eV of Gaussian smearing. The meta-GGA r²SCAN and the screened hybrid HSE06 each relaxed all the atoms, at a fixed lattice. The learned potential PET-MAD, which knows no charge, relaxed 48 starts near this site and proposed 12 forms. Rough neutral single points, and then the relaxed states' orbitals, suggested which charges could be stable with the Fermi level between about -1.6 and 2.5 eV on HSE06's scale below. No charge past ±4 was tried, nor past ±2 in a cell that differs from the clean one only by an O atom or an added H. r²SCAN relaxed the likeliest forms, and some that were built by rule, with the charge +2 or 0. In each charge that it held, it also relaxed any new form among the lowest two that another learned potential found from those forms and 32 or more distortions. That search had two rounds, whose starts and forms are counted together, repeats included. The second had more and other distortions, and handed up to twice as many forms to r²SCAN. HSE06 relaxed the lowest of them and further starts, with the charge 0. Each charge's lowest state was then solved again, in every functional, with a free spin and a search for lower electronic states. A charge counts only if it stays at the defect. Its periodic images are removed by this study's own solution of Komsa and Pasquarello's model, with a Gaussian charge and a fitted dipole between layers of calculated permittivity, lined up at the far atoms. As a check, HSE06 relaxed each state again in a cell of twice the area, without that search. A layer's band edges are calculated apart, in the same functional on a k-mesh, and lined up by the potential at its inner atoms. They are the bulk material's, and lack a thin layer's confinement, though a monolayer's are those of the lone sheet. A crystal's have r²SCAN's shift from spin–orbit coupling, which nothing else has, and a glass's lie in the tails of its bands. No energy has vibrations or temperature.", "known_errors": "Against 10 measured levels of dangling bonds at Si and SiC under SiO₂, HSE06 was 0.58 eV off on average (28% of the gap). That failed our check, as it did no better between like cases than predicting no change. On Si its +1/0 levels were on average 0.31 eV too low (28%), and its 0/−1 levels 0.13 eV too high (12%). On SiC those of a C adatom over a second-layer C, which may not be the measured centre, were 2.01 eV too high (62%). Against 46 measured levels of main-group defects in bulk crystals, placed in the middle of such stacks' channels, HSE06 gave a value for 43, and was 0.13 eV off on average (7% of the gap). That missed our marks, but beat predicting no change between like cases. Against 24 measured levels of transition metals placed likewise, HSE06 was 0.18 eV off on average (13% of the gap). That passed our check. Against 9 measured levels in insulators, which are less surely assigned, HSE06 gave a value for 7, and was 0.54 eV off on average (8% of the insulator's calculated gap), mostly too low. That missed our marks, but beat predicting no change between like cases. Against 36 measured valence offsets at insulators, HSE06 was 0.73 eV off on average (36% of their size), mostly too low. That missed our marks, but beat predicting no change between like cases. HSE06's isotropic hyperfine couplings were a median of 22% from 9 measured ones. That missed our marks, but beat predicting no change between like cases. A 4×4 k-mesh moved r²SCAN's formation energies of seven defects by up to 0.03 eV (about 1%) in a stack on Si that is 12 Å wide, and a Si vacancy's by 0.18 eV (about 5%) in one of 11 Å. The search for forms had one round unless the method says two, and it can miss a lower one, above all in a glass. After one round, a harder search put some charge over 0.1 eV lower in r²SCAN in 18 of 70 random defects, by 0.55 eV on average (19% of those formation energies) and up to 1.3. After two, a third round did so in 8 of 50 others, by 0.47 eV on average (23% of those formation energies) and up to 1.0. A state with fewer than two unpaired electrons had our DFT code's light search for lower electronic states, and its standard one lowered none of 180 such states. In 139 defects, VASP's r²SCAN levels on the same structures differed by 0.02 eV on average (0.8% of the first layer's HSE06 gap).", "notes": ["Other charges were tried only in r²SCAN, which gave none that HSE06 took up. This cell can't show a shallow level.", "The defect may have further levels in its own layer's wider gap, since a charge whose orbital lies in the bands of Si₀.₇₅Ge₀.₂₅ can't be kept on it here."], "conventions": "Edges, levels and orbitals count from each functional's own valence edge of Si₀.₇₅Ge₀.₂₅, where that layer comes nearest to the defect. A formation energy has the Fermi level there, and exchanges atoms with O₂ molecules. Atoms keep their numbers in the clean stack. The near atoms' places count from the defect's centre, with z across the layers. Each is at its periodic image nearest that, so a bond may cross the cell's edge. An IAO charge is an atom's charge in our DFT code's intrinsic atomic orbitals.", "the_site_in_the_clean_stack_in_HSE06": {"atoms": [{"atom": "O200", "bonds_angstrom": ["Si 1.624", "Si 1.646"], "bond_angles_degrees": [132.8], "iao_charge": -0.91}], "distances_between_its_neighbours_angstrom": [3.0]}, "band_edges_eV": {"HSE06": {"Si₀.₇₅Ge₀.₂₅": {"valence": 0.0, "conduction": 0.91}, "amorphous SiO₂": {"valence": -3.85, "conduction": 3.62}}, "HISS": {"Si₀.₇₅Ge₀.₂₅": {"valence": 0.0, "conduction": 1.17}, "amorphous SiO₂": {"valence": -4.37, "conduction": 4.17}}, "TASK": {"Si₀.₇₅Ge₀.₂₅": {"valence": 0.0, "conduction": 0.84}, "amorphous SiO₂": {"valence": -3.67, "conduction": 4.83}}, "r²SCAN": {"Si₀.₇₅Ge₀.₂₅": {"valence": 0.0, "conduction": 0.57}, "amorphous SiO₂": {"valence": -3.25, "conduction": 3.11}}, "G₀W₀ from HSE06, in the bulk crystal, on HSE06's scale, with no like correction to the defect's levels": {"known_error": "G₀W₀'s edges aren't shown to be better than the hybrids'. It has no vertex terms or vibrations, its gap of Si is 1.41 eV, or 26% over the 1.12 measured at room temperature, and a start from r²SCAN made seven crystals' gaps 6 to 15% narrower.", "Si₀.₇₅Ge₀.₂₅": {"valence": -0.55, "conduction": 0.63}}}, "lowest held charges as the Fermi level rises through the gap of Si₀.₇₅Ge₀.₂₅": {"HSE06": ["0"], "HISS": ["0"], "TASK": ["0"], "r²SCAN": ["0"]}, "charge_states": [{"charge": "0", "formation_energy_eV": {"HSE06": 5.16, "HISS": 5.62, "r²SCAN": 5.3}, "in_HSE06": {"net_spin_moment_mu_B": 0, "atoms": [{"atom": "Si117", "bonds_angstrom": {"O198": 1.622, "O183": 1.628, "O206": 1.641, "Si105": 2.462}, "bond_angles_degrees": [92.7, 104.5, 106.3, 111.8, 119.8, 120.4], "iao_charge": 1.45, "iao_charge_in_the_clean_stack": 1.83}, {"atom": "Si105", "bonds_angstrom": {"O174": 1.68, "Si100": 2.338, "Ge103": 2.436, "Si117": 2.462}, "bond_angles_degrees": [90.4, 97.1, 104.8, 111.8, 117.5, 130.4], "iao_charge": 0.46, "iao_charge_in_the_clean_stack": 1.06}], "distances_across_the_defect_angstrom": {"Si117–Si105": 2.46}, "new_bonds_angstrom": {"Si105–Si117": 2.46}, "largest_move_of_a_host_atom_angstrom": {"within 5 Å": 0.31, "beyond": 0.23}, "included_correction_for_periodic_images_eV": 0.0, "near_atoms_angstrom": {"Si117": [-0.11, 0.2, 1.35], "Si105": [0.49, 0.94, -0.92], "O183": [-1.62, -0.31, 1.68], "O198": [0.85, -0.84, 2.14], "O206": [0.18, 1.68, 2.0], "O174": [1.18, 2.34, -0.29], "Ge103": [2.11, -0.4, -2.15], "Si135": [0.87, 2.92, 1.2], "O208": [-1.72, -1.94, -2.1], "Si100": [-0.8, 1.98, -2.57], "O201": [3.17, -1.27, 1.24], "Si125": [3.32, -1.55, -0.37], "Si137": [2.29, -1.42, 2.59], "Si126": [-2.34, -1.39, 2.65], "O203": [0.28, -3.55, -1.41], "O190": [-3.62, -0.31, -1.32], "H106": [-1.76, 2.92, -1.91]}}, "change of HSE06's formation energy in a cell of twice the area, eV": -0.01}], "to_add_to_HSE06's_formation_energies_eV": {"with O from amorphous SiO₂ that is in equilibrium with the element Si": -4.29}, "charges_tried_and_not_held": {"r²SCAN": {"+2": "a hole lay in the stack's own filled states, wholly or in part"}}, "agreement_of_the_functionals": {"formation_energies_of_one_sign": "1 of 1"}, "run_times": ["r²SCAN relaxation in our DFT code, 6 runs (207 to 208 atoms): 37 to 272 s each on 16 vCPUs (AMD EPYC).", "search of the defect's forms with the learned potential PET-MAD, 2 runs (207 atoms): 223 to 393 s each on 16 vCPUs (AMD EPYC, Intel Xeon).", "r²SCAN single point with a search for lower states in our DFT code, 2 runs (207 to 208 atoms): 97 to 129 s each on 16 vCPUs (AMD EPYC).", "r²SCAN rough single points on the proposed forms in our DFT code, 4 runs (207 atoms): 48 to 99 s each on 16 vCPUs (AMD EPYC).", "relaxations with a learned potential, and not DFT, 2 runs (207 atoms): 5 to 6 s each on one shared H100.", "HSE06 relaxation in our DFT code (208 atoms): 221 s on 16 vCPUs (AMD EPYC).", "HSE06 single point with a search for lower states in our DFT code (208 atoms): 34 s on one H100.", "HSE06 relaxation in our DFT code, 2 runs (207 to 416 atoms): 15 to 40 s each on one H200.", "HSE06 single point with a search for lower states in our DFT code (207 atoms): 31 s on one H200.", "HISS single point with a search for lower states in our DFT code, 2 runs (207 to 208 atoms): 50 to 58 s each on one H200.", "TASK single point with a search for lower states in our DFT code, 2 runs (207 to 208 atoms): 91 to 141 s each on 16 vCPUs (AMD EPYC).", "HSE06 relaxation in our DFT code (415 atoms): 2,051 s on 32 vCPUs (Intel Xeon)."]}